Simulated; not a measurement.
{"formula": "Na3Mn2NpS6", "space_group": "C2/m", "property": "magnetic ground state among collinear orders", "method": {"name": "r²SCAN", "program": "dft", "known_error": "On compounds of Ce, Yb and the actinides in our tests, it told rightly whether a magnet has a net moment or is an antiferromagnet in 29 of 41, and gave moments to 30 of 43 that have no magnetic order."}, "notes": ["The moments are spins alone, and a site's is that within a sphere whose radius is about 0.4 of its atom's shortest bond.", "A label such as S2 counts that element's sites, in the structure's order.", "The values with spin–orbit coupling rest on a further run, with no atom moved and the spins started along c. All the others leave it out. A small change in an actinide's spin doesn't show that the coupling matters little.", "The polarisation is averaged over about 0.1 eV.", "A partly filled 5f shell has several states in r²SCAN, and a calculation can end in one that is up to 0.1 eV per atom above the lowest, with another gap and another ranking of the magnetic orders.", "The moments on neptunium are the spins alone, without the orbital moment, which opposes the spin and is usually as large or larger. The real moments on neptunium, and their order, may be quite different, or they may vanish.", "Without a U, r²SCAN can turn an insulating sulfide or selenide with moments into a metal, as r²SCAN did GaV₄S₈ in our tests, though most such metals had no gap in HSE06 either.", "r²SCAN can give a metal moments that are too large, or that the real one lacks, and can choose the wrong order."], "caution": "Some of these results are doubtful; see the notes after them.", "values": {"magnetic_order": "ferromagnetic", "kind_of_order_is_decided_in_this_method": false, "net_moment_μB_per_formula_unit": 12.0, "magnetisation_T": 0.57, "site_moments_μB": {"Mn": 4.13, "Np": 2.97, "S2": -0.04}, "spin_polarisation_at_fermi_level_percent": 100, "whole_band_gap_of_the_insulating_spin_eV": 2.66, "with_spin_orbit": {"sizes_of_spin_moments_μB": {"Mn": 4.13, "Np": 2.79}, "net_spin_moment_μB_per_formula_unit": 11.87}, "without_it_on_the_same_k_points": {"sizes_of_spin_moments_μB": {"Mn": 4.13, "Np": 2.97}, "net_spin_moment_μB_per_formula_unit": 12.0}, "list_of_orders": [{"order": "spins opposed in none of the Mn–Np pairs at 3.75 Å, none of the Mn–Mn pairs at 3.78 Å and all at 6.94 Å", "energy_meV_per_magnetic_atom": -52}, {"order": "spins opposed in none of the Mn–Np pairs at 3.75 Å, all of the Mn–Mn pairs at 3.78 Å and all at 6.94 Å", "energy_meV_per_magnetic_atom": -35}, {"order": "spins opposed in none of the Mn–Np pairs at 3.75 Å, all of the Mn–Mn pairs at 3.78 Å and none at 6.94 Å", "energy_meV_per_magnetic_atom": -34}, {"order": "Mn opposed to Np (spins opposed in all of the Mn–Np pairs at 3.75 Å, none of the Mn–Mn pairs at 3.78 Å and none at 6.94 Å)", "energy_meV_per_magnetic_atom": -31}, {"order": "parallel spins", "energy_meV_per_magnetic_atom": 0}]}, "structure": {"cell": {"a": 6.469, "b": 11.421, "c": 6.955, "beta": 107.77}, "sites": [["Na", "2a", 0, 0, 0], ["Na", "4g", 0, 0.3336, 0], ["Mn", "4h", 0, 0.165, 0.5], ["Np", "2d", 0, 0.5, 0.5], ["S", "4i", 0.2298, 0, 0.7221], ["S", "8j", 0.2525, 0.3276, 0.7144]], "relaxed_in": "r²SCAN", "starting_structure": "a calculated one from the Alexandria database"}, "ground_state": {"method": "r²SCAN", "program": "dft", "energy_above_hull_meV_per_atom": 28}, "notes_on_the_results": {"notes": ["By their coarse meshes of k-points, the list's energies can be several meV off.", "The magnetic order is undecided, since the runs disagree on how the lowest states rank. One of them has a net moment of 6.0 μB per formula unit, and the values are for another.", "This is the lowest state found from 16 collinear starts. The list's distances and energies, per Mn or Np atom, are from rougher runs with fewer k-points, on the structure relaxed from parallel spins. With the two compared states relaxed and with the full k-points, the best other state lies 1.9 meV per Mn or Np atom higher. The list leaves out further states, from −29 up.", "The rougher runs and the final ones disagree by far more than their k-points explain, so they probably reached different fillings of the orbitals. So the differences from parallel spins in the list aren't couplings of the spins, and the order is in doubt.", "The ground state's Fermi level lies about 0.3 eV below a gap of about 0.8 eV, with 1 hole between them for every 12 atoms. It is a half-metal, with its gap in the minority spin. r²SCAN puts the filled 5f levels of neptunium too high and the empty ones too low, which can close a gap, and then makes its magnetic order and spin polarisation unreliable."]}}